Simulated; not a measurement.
{"formula": "NbRuPd2", "space_group": "P4/mmm", "property": "plasma frequency and Fermi velocity", "method": {"name": "r²SCAN", "program": "The DFT code and BoltzTraP2 26.3.1", "known_error": "In our tests on 28 metals, its plasma frequencies missed the measured ones by 13% in the median and were mostly too high, most of all in the magnets Fe and FeSn, at 1.7 and 2.6 times the measured."}, "notes": ["BoltzTraP2 interpolated the bands from 294 irreducible k-points. The sums over the Fermi surface are at 300 K, without spin–orbit coupling. The plasma frequency is Drude's, unscreened. All electrons are taken to have one mean free path λ, which isn't calculated. Correlations that make electrons heavier are left out."], "values": {"plasma_frequency_eV": 4.61, "rms_fermi_velocity_1e5_m_per_s": 3.74, "resistivity_times_mean_free_path_1e-16_ohm_m2": 10.2, "lowest_plasma_frequency_eV": 3.98, "highest_plasma_frequency_eV": 5.66, "resistivity_times_mean_free_path_along_best_axis_1e-16_ohm_m2": 6.28, "resistivity_times_mean_free_path_along_worst_axis_1e-16_ohm_m2": 15.0}, "structure": {"cell": {"a": 3.832, "c": 4.069}, "sites": [["Nb", "1a", 0, 0, 0], ["Ru", "1c", 0.5, 0.5, 0], ["Pd", "2e", 0, 0.5, 0.5]], "relaxed_in": "r²SCAN", "starting_structure": "a calculated one from the Alexandria database"}, "ground_state": {"method": "r²SCAN", "program": "dft", "energy_above_hull_meV_per_atom": 63, "magnetic_order": "none"}, "notes_on_the_results": {"notes": ["The plasma frequency is 3.98 eV in the ab plane and 5.66 along c, with a root mean square of 4.61. On their own k-mesh, these sums have 0.87 states per eV and atom at the Fermi level.", "The resistivity times λ is 15.0 × 10⁻¹⁶ Ω m² in the ab plane and 6.28 along c, with a harmonic mean of 10.2."]}, "run_times": {"this_property": ["r²SCAN single point with band energies, 3 runs (4 atoms, 700 k-points): from 6 s (bands at 128 k-points) to 11 s (bands at 294 k-points) on 4 vCPUs (AMD EPYC), summing to 27 s.", "BoltzTraP2, band interpolation and Boltzmann transport, 2 runs (4 atoms, 6 bands): 7 s (128 irreducible k-points) and 8 s (294 irreducible k-points) on 4 vCPUs (AMD EPYC).", "Together these used 2.8 vCPU-minutes."]}}